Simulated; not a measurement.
{"formula": "Cd(VO)2(PO4)2", "space_group": "P2_1/c", "property": "a calculation that gave no result", "of": {"calculation": "magnetocrystalline anisotropy", "settings": {"functional": "r2SCAN", "self-consistent": false}}, "method": {"name": "magnetocrystalline anisotropy, for the crystal as relaxed in r²SCAN+U (U = 1 eV on V)", "program": "dft"}, "notes": ["The remaining notes are on the crystal's structure and ground state.", "r²SCAN+U can choose the wrong magnetic order, or give one to a crystal that really has none.", "A U can give moments to a compound with one d electron that really has none, as it does the metal SrVO₃, and VO₂, whose ions really pair."], "caution": "The crystal's structure or ground state is in some doubt; see the notes after the results.", "structure": {"cell": {"a": 5.179, "b": 7.963, "c": 17.224, "beta": 92.83}, "sites": [["Cd", "4e", 0.0944, 0.2239, 0.1829], ["V", "4e", 0.1583, 0.6258, 0.569], ["V", "4e", 0.457, 0.0332, 0.3518], ["P", "4e", 0.3348, 0.0628, 0.8151], ["P", "4e", 0.3595, 0.2323, 0.5154], ["O", "4e", 0.0949, 0.0109, 0.8596], ["O", "4e", 0.1353, 0.1371, 0.0111], ["O", "4e", 0.2051, 0.6951, 0.1103], ["O", "4e", 0.2321, 0.5926, 0.8171], ["O", "4e", 0.3016, 0.5203, 0.2352], ["O", "4e", 0.3225, 0.2452, 0.3002], ["O", "4e", 0.3257, 0.106, 0.4496], ["O", "4e", 0.3278, 0.1437, 0.5951], ["O", "4e", 0.3828, 0.6771, 0.4847], ["O", "4e", 0.4141, 0.5078, 0.642]], "relaxed_in": "r²SCAN+U (U = 1 eV on V)", "starting_structure": "a measured one from the Crystallography Open Database"}, "ground_state": {"method": "r²SCAN+U", "program": "dft", "energy_above_hull_meV_per_atom": 0, "magnetic_order": "ferromagnetic", "kind_of_order_is_decided_in_this_method": false}, "notes_on_the_results": {"notes": ["The anisotropy is not settled, since second variation couldn't be solved, and self-consistent runs alone aren't made for an order of so low a symmetry. The finest k-mesh has 18 points, with a smearing of 0.05 eV.", "The remaining notes are on the crystal's structure and ground state.", "The magnetic order is undecided, since the lowest states are too close to rank with confidence.", "The gap depends on the order: in r²SCAN+U and on the same k-points, another state, with opposed spins and no net moment, has a gap that is 0.17 eV wider."]}, "run_times": {"this_calculation": ["r²SCAN single point with force-theorem magnetic anisotropy, stopped by an error (60 atoms, 18 k-points, spin-polarised): 5.5 min on 16 vCPUs (Intel Xeon).", "r²SCAN single point (60 atoms, 18 k-points, spin-polarised): 98 s on 16 vCPUs (Intel Xeon).", "pymatgen, Ewald sums of magnetic dipoles: 1 s on 4 vCPUs (Intel Xeon).", "Together these used 1.9 vCPU-hours."]}}